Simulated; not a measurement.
{"formula": "TaNiRhIr", "space_group": "Pmmm", "property": "Mössbauer parameters", "of": {"nucleus": "193Ir"}, "method": {"name": "r²SCAN", "program": "dft", "known_error": "These runs use the DFT code's usual PAW data, as the ground state did."}, "notes": ["The hyperfine field rests on the calculated magnetic order, leaves out its orbital and dipolar parts, which can be as large, and isn't given as a value. It has hardly been tested at this nucleus, and may be several times off.", "Spin–orbit coupling is left out, which can move the gradients at and beside Ta and Ir. In our tests it moved some heavy elements' by next to nothing, and Bi's in Bi₂Se₃ by over half.", "The gradients are those of the magnetic state, whose order, uneven filling of the orbitals or slight distortion can give a site a gradient or an asymmetry that the structure's symmetry forbids.", "The remaining notes are on the crystal's structure and ground state.", "r²SCAN can give a metal moments that are too large, or that the real one lacks, and can choose the wrong order."], "structure": {"cell": {"a": 3.692, "b": 3.882, "c": 3.876}, "sites": [["Ta", "1a", 0, 0, 0], ["Ni", "1g", 0, 0.5, 0.5], ["Rh", "1f", 0.5, 0.5, 0], ["Ir", "1d", 0.5, 0, 0.5]], "relaxed_in": "r²SCAN", "starting_structure": "a calculated one from the Alexandria database"}, "values": {"sites": {"Ir": {"isomer_shift_mm_per_s": 0.93, "quadrupole_splitting_mm_per_s": 1.93, "Vzz_1e21_V_per_m2": 12.1, "asymmetry": 0.42, "Vzz_axis": "along a", "contact_hyperfine_field_T": null}}}, "ground_state": {"method": "r²SCAN", "program": "dft", "energy_above_hull_meV_per_atom": 17, "magnetic_order": "ferromagnetic"}, "notes_on_the_results": {"notes": ["The parameters are for atoms at rest. Velocities are for the γ ray of 73 keV. The splitting has the sign of eQVzz, for the ground level's tabulated quadrupole moment Q of +751 mb (Stone, IAEA, INDC(NDS)-0833, 2021).", "At Ir the calculation gives a contact hyperfine field of −19.6 T, counted as positive along the crystal's net spin moment.", "By Löwdin's projections in the DFT code, Ir's d orbitals hold 8.00 electrons, and dxy + dx²−y² − (dxz + dyz)/2 − dz² is −0.02, with z along the axis of Vzz. These counts move charge from anions to cations, so they compare only between sites with like neighbours, and to about 0.03 electron. A positive imbalance makes Vzz more positive, but uneven p orbitals, which aren't counted, often outweigh it.", "The isomer shift is against Ir metal, from the density at the nucleus by a straight line that is fitted to the measured shifts of 7 sites. So few sites make the known error itself unsure, and five of them are complex ions, which we calculated in salts of our own choice."]}, "run_times": {"this_property": ["r²SCAN single point with electric field gradients (4 atoms, 18,392 k-points, spin-polarised): 63 s on 16 vCPUs (Intel Xeon).", "r²SCAN single point with electric field gradients on a coarser k-mesh as a check (4 atoms, 6,750 k-points, spin-polarised): 72 s on 16 vCPUs (Intel Xeon).", "r²SCAN single point (4 atoms, 4,050 k-points, spin-polarised): 56 s on 16 vCPUs (AMD EPYC).", "Together these used 51 vCPU-minutes."]}}